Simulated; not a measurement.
{"formula": "Na4SnS4", "space_group": "P-42_1c", "property": "effective masses", "method": {"name": "r²SCAN without spin–orbit coupling or phonons, as the bare bands' conductivity masses, averaged over each edge's carriers at 300 K", "program": "The DFT code and BoltzTraP2 26.3.1", "known_error": "In our tests against HSE06 with spin–orbit coupling, r²SCAN's mean masses were 8% off for the electrons of 12 semiconductors and 13% off for the holes of nine, which were mostly too light."}, "notes": ["A carrier's mass is the harmonic mean over directions.", "The distance to the next band is the least at one k-point, among the states within 0.1 eV of the edge.", "Spin–orbit coupling splits a degenerate valence top, and can make the holes' density-of-states mass lighter.", "The remaining notes are on the crystal's structure and ground state.", "The gap in r²SCAN is typically 20 to 30% too narrow, by our tests."], "values": {"electron_mass_mₑ": 0.38, "electron_masses_by_direction_mₑ": {"in the ab plane": 0.37, "along c": 0.41}, "electron_density_of_states_mass_mₑ": 0.36, "effective_density_of_conduction_states_at_300_K_per_cm3": 5.5e+18, "conduction_bottom_at": "Γ", "distance_to_the_next_conduction_band_eV": 0.41, "hole_mass_mₑ": 1.5, "hole_masses_by_direction_mₑ": {"in the ab plane": 1.3, "along c": 2.0}, "hole_density_of_states_mass_mₑ": 2.5, "effective_density_of_valence_states_at_300_K_per_cm3": 1e+20, "valence_top_at": "Γ", "distance_to_the_next_valence_band_eV": 0.0}, "structure": {"cell": {"a": 7.827, "c": 6.965}, "sites": [["Na", "8e", 0.0925, 0.303, 0.4702], ["Sn", "2a", 0, 0, 0], ["S", "8e", 0.0943, 0.7605, 0.8107]], "relaxed_in": "r²SCAN", "starting_structure": "a calculated one from the Materials Project"}, "ground_state": {"method": "r²SCAN", "program": "dft", "energy_above_hull_meV_per_atom": 0, "magnetic_order": "none"}, "notes_on_the_results": {"notes": ["Two bands meet at the valence top."]}, "run_times": {"this_property": ["r²SCAN single point with band energies, 2 runs (18 atoms, 24 k-points): 23 s (bands at 24 k-points) and 28 s (bands at 25 k-points) on 4 vCPUs (AMD EPYC).", "r²SCAN single point with band energies, 4 runs (18 atoms, 24 k-points): from 22 s (bands at 100 k-points) to 45 s (bands at 138 k-points) on 16 vCPUs (AMD EPYC), summing to 2.3 min.", "BoltzTraP2, band interpolation and Boltzmann transport (18 atoms, 8 bands, 267 irreducible k-points): 6 s on 4 vCPUs (AMD EPYC).", "Together these used 41 vCPU-minutes."]}}